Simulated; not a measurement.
{"formula": "Rb3K3CaBr8", "space_group": "R-3m", "property": "refractive index and optical absorption", "method": {"name": "r²SCAN+rVV10 by independent particles, moved to HSE06's gap, without excitons, local fields, phonons or spin–orbit coupling", "program": "dft", "known_error": "In our tests on 54 crystals with direct gaps over 1.2 eV, it missed the refractive index measured below the gap by 3% on average, while Abbe numbers were about a quarter too high, and absorption near the edge was often only half the measured."}, "notes": ["The onsets rest on HSE06's gap, which is too narrow in such halides, and leave out excitons, which lower a real edge and so take back part of that error. In our tests on five, that gap lay from 1.5 eV under the measured edge of absorption to 0.3 above it.", "The remaining notes are on the crystal's structure and ground state.", "The gap of a halide in r²SCAN+rVV10 is typically 25 to 35% too narrow, by our tests."], "caution": "Some of these results are doubtful; see the notes after them.", "values": {"refractive_index_at_long_wavelengths": 1.6, "electronic_permittivity": 2.55, "refractive_index_at_589_nm": 1.62, "birefringence_at_long_wavelengths": 0.003, "birefringence_at_589_nm": 0.003, "abbe_number": 38, "onset_of_direct_absorption_at_1_per_μm_eV": 5.69, "onset_above_band_gap_eV": 0.02, "onset_of_direct_absorption_at_10_per_μm_eV": 6.44, "direct_absorption_at_589_nm_per_μm": 0, "efficiency_of_an_ideal_solar_cell_0.5_μm_thick_by_direct_absorption_percent": 0.0}, "structure": {"cell": {"a": 9.289, "c": 23.512}, "sites": [["Rb", "9d", 0.5, 0, 0.5], ["K", "9e", 0.5, 0, 0], ["Ca", "3a", 0, 0, 0], ["Br", "6c", 0, 0, 0.2545], ["Br", "18h", 0.149, 0.851, 0.0707]], "relaxed_in": "r²SCAN+rVV10", "starting_structure": "a calculated one from the Alexandria database"}, "ground_state": {"method": "r²SCAN+rVV10", "program": "dft", "energy_above_hull_meV_per_atom": 21, "magnetic_order": "none"}, "notes_on_the_results": {"notes": ["Every transition is moved up by 0.64 eV, which makes the least direct gap 5.68 eV, as in HSE06. That is also its band gap.", "The transition across r²SCAN+rVV10's least direct gap, at Γ, is allowed: its Kane energy 2|p|²/m is 6.78 eV, as a mean over polarisations (6.6 across c and 7.2 along c). That is summed over the 3 transitions within about 0.03 eV of the lowest.", "The polarisations' onsets lie close together: their spread, from where one reaches 1 per μm to where all do, is 0.02 eV.", "Up to 13 eV, the mean ε₂, smoothed by 0.1 eV, has peaks of 3.9 at 8.5 eV and 3.5 at 10.8 eV.", "Spin–orbit coupling, which is left out, narrows the least direct gap by 0.18 eV, and may move the onsets by as much."]}, "run_times": {"this_property": ["HSE06 single point (15 atoms, 2×2×2 k-mesh): 9 s on 16 vCPUs (AMD EPYC).", "r²SCAN+rVV10 single point with independent-particle optics (15 atoms, 3×3×3 k-mesh, 163 bands, k·p interpolation between the k-points): 52 s on 4 vCPUs (AMD EPYC).", "r²SCAN+rVV10 single point with independent-particle optics (15 atoms, 3×3×3 k-mesh, 1 k-point for the optics, 57 empty bands): 34 s on 4 vCPUs (AMD EPYC).", "Together these used 8.1 vCPU-minutes."]}}